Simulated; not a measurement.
{"material": "amorphous Ge₂₀Se₇₃S₇", "family": "infrared chalcogenide glasses", "design": {"base": "Se", "second": "Ge", "second_percent": 20, "third": "S", "third_percent": 7, "fourth": null, "fourth_percent": 0}, "nominal_atomic_percent": {"Ge": 20.0, "S": 7.0, "Se": 73.0}, "method": "One cell of this glass, which learned potentials quenched from the melt and DFT then relaxed. One cell's values scatter about the glass's. The melts were cooled under a load, which was chosen to bring six trial glasses near their measured densities. So fast a quench leaves more disorder than a real glass has, and the composition may really crystallise or unmix. VASP then calculated the cells in r²SCAN+rVV10 at one k-point, without spin. A cell counts as relaxed if no force is over 0.15 eV/Å. A learned potential proposes how the ions follow a strain or a field, and directions in which it slides are pinned. That can leave one cell's modulus a fifth too high. The moduli are Voigt's averages, an upper bound. Neighbours are counted within 0.4 Å of the sum of their covalent radii but not across four-membered rings, and their means are over the atoms. The mean bond length averages each kind of bond's median. The formation energy is from the elements' crystals and molecules, whose runs had their own cutoff and k-meshes, with no correction. The electrons' responses are plain r²SCAN's. The spectrum is of independent electrons on a finer mesh, with the empty bands raised by HSE06's shift. Tauc's line is fitted where α is 100,000 to 400,000 per cm. The index is at 1550 nm, from that spectrum alone. The index leaves out the defects' absorption, below the Tauc gap or under 0.25 eV in r²SCAN. A nearly gapless cell's index can be a fifth from the others'.", "check_against_measurements": {"summary": "Against measurements on chalcogenide films and glasses, this method's mean error, and its root-mean-square error in a change, were: density 3% low and 4% (32 cases, and 1 with no value); Young's modulus 14% low and 20% (32 cases); index 7% high and 11% (18 cases); dielectric constant κ 4% high and 24% (8 cases, and 2 with no value); Tauc gap 22% low and 29% (27 cases). Over amorphous materials of all sorts, they were 1% high and 2% for 50 bond lengths, and 1% high and 13% for 53 coordination numbers. Between like materials the Tauc gap did no better than predicting no change. There were too few cases to judge dielectric constant κ. No formation energy or thermal conductivity was compared.", "properties": {"density": {"bar": "met", "least_change_taken_as_resolved": "10%"}, "Young's modulus": {"bar": "missed, with an error in a change of 20%, against a bar of 13% and 44% for predicting no change", "least_change_taken_as_resolved": "22%"}, "refractive index": {"bar": "missed, with an error in a change of 11%, against a bar of 3.5% and 22% for predicting no change", "least_change_taken_as_resolved": "13%"}, "mean bond length": {"bar": "missed, with an error in a change of 2.7% among films, against a bar of 2% and 22% for predicting no change", "least_change_taken_as_resolved": "4%"}, "mean coordination number": {"bar": "missed, with an error in a change of 13% (15% among films), against a bar of 10% and 69% for predicting no change", "least_change_taken_as_resolved": "17%"}}, "failed": {"Tauc gap, between like materials": "an error in a change of 29%, against a bar of 9% and 24% for predicting no change"}}, "atoms_in_the_cell": {"Ge": 20, "S": 7, "Se": 73}, "density_g_per_cm3": 4.049, "youngs_modulus_gpa": 13.46, "mean_coordination": 2.4, "mean_bond_length_angstrom": 2.357, "formation_energy_ev_per_atom": -0.1, "static_dielectric_constant": 7.235, "refractive_index": 2.432, "tauc_gap_ev": 1.714, "bulk_modulus_gpa": 10.028, "shear_modulus_gpa": 5.273, "electronic_dielectric_constant": 5.91, "hse06_gap_between_levels_at_gamma_ev": 1.708, "failures": [], "structure_from_the_learned_potential": {"cubic_cell_side_angstrom": 14.587, "positions_angstrom": {"Ge": [[1.352, 13.02, 13.97], [8.354, 6.539, 5.081], [13.714, 0.444, 1.471], [2.385, 14.278, 2.601], [14.054, 7.309, 0.695], [11.43, 1.131, 6.05], [5.186, 1.618, 6.744], [5.096, 14.135, 3.74], [3.51, 0.471, 9.467], [1.83, 9.471, 13.974], [11.936, 8.96, 9.219], [8.637, 10.261, 13.041], [9.046, 1.14, 11.314], [11.47, 14.284, 9.189], [5.321, 9.6, 12.723], [4.576, 7.56, 3.515], [11.331, 11.281, 10.91], [8.881, 0.879, 14.326], [5.547, 3.795, 9.547], [10.831, 0.095, 2.556]], "S": [[5.368, 9.84, 9.05], [8.339, 4.32, 14.373], [7.353, 0.64, 12.699], [0.805, 8.982, 1.317], [6.7, 11.341, 12.74], [12.317, 9.339, 11.393], [4.37, 0.196, 1.709]], "Se": [[11.889, 1.942, 1.482], [0.89, 6.249, 3.793], [0.837, 4.294, 13.258], [4.182, 3.619, 14.083], [13.948, 9.704, 8.213], [14.177, 7.052, 12.907], [3.447, 6.415, 1.742], [7.855, 6.661, 2.754], [2.212, 2.394, 13.795], [9.372, 11.633, 5.195], [3.254, 9.449, 4.197], [6.651, 7.656, 13.15], [6.302, 12.162, 3.296], [2.95, 13.138, 10.774], [14.558, 5.285, 1.852], [1.752, 1.047, 7.966], [7.047, 11.587, 5.444], [12.752, 5.513, 9.81], [11.384, 9.91, 0.681], [4.464, 5.937, 9.511], [12.107, 13.671, 7.006], [3.946, 9.405, 10.772], [8.872, 4.211, 5.213], [9.663, 0.674, 4.529], [0.929, 1.527, 2.558], [1.207, 6.047, 7.798], [9.139, 14.069, 9.587], [2.265, 5.367, 9.845], [14.107, 9.421, 4.536], [4.004, 10.05, 0.067], [1.487, 12.319, 1.652], [9.067, 13.68, 1.277], [11.988, 2.0, 9.432], [3.459, 13.722, 13.012], [7.161, 4.484, 11.16], [4.292, 2.229, 10.831], [6.602, 8.619, 2.883], [14.083, 4.537, 8.137], [10.152, 12.052, 12.762], [6.746, 3.171, 7.616], [5.212, 14.223, 8.015], [10.677, 4.396, 3.696], [10.213, 5.449, 0.211], [8.413, 8.28, 11.72], [6.228, 1.415, 4.636], [12.917, 12.999, 10.545], [4.389, 4.202, 1.749], [9.044, 9.733, 0.751], [13.348, 2.146, 5.124], [14.187, 0.032, 13.753], [2.775, 9.174, 6.469], [9.095, 3.402, 10.486], [11.928, 7.774, 1.604], [9.971, 9.654, 4.133], [0.601, 11.123, 12.785], [10.151, 7.966, 5.786], [13.197, 3.333, 13.051], [10.787, 1.093, 12.934], [8.256, 2.648, 1.204], [12.491, 4.349, 5.15], [11.081, 6.786, 8.762], [13.702, 7.082, 5.034], [6.482, 7.111, 6.435], [10.19, 10.572, 8.946], [12.724, 13.238, 2.69], [1.896, 7.548, 12.623], [10.48, 2.579, 7.699], [12.865, 10.346, 6.208], [3.017, 13.75, 4.813], [4.054, 10.826, 7.643], [3.035, 2.706, 6.93], [11.624, 5.124, 12.931], [4.892, 5.917, 5.216]]}}, "structure_relaxed_by_dft": {"cubic_cell_side_angstrom": 14.505, "positions_angstrom": {"Ge": [[1.313, 12.823, 13.923], [8.2, 6.512, 5.124], [13.623, 0.413, 1.45], [2.358, 14.109, 2.62], [13.97, 7.279, 0.55], [11.653, 1.341, 6.017], [5.18, 1.498, 6.716], [5.091, 13.897, 3.722], [3.359, 0.458, 9.43], [1.927, 9.336, 13.857], [11.868, 8.894, 9.251], [8.576, 10.262, 12.875], [9.064, 1.168, 11.192], [11.553, 14.267, 9.124], [5.284, 9.626, 12.512], [4.411, 7.285, 3.493], [11.273, 11.287, 10.875], [8.863, 0.941, 14.222], [5.484, 3.68, 9.505], [10.75, 0.189, 2.597]], "S": [[5.357, 9.939, 8.872], [8.446, 4.431, 14.258], [7.349, 0.697, 12.581], [1.053, 8.671, 1.301], [6.661, 11.36, 12.413], [12.181, 9.321, 11.438], [4.348, 0.041, 1.685]], "Se": [[11.835, 1.972, 1.432], [0.648, 6.223, 3.711], [1.037, 4.281, 13.165], [4.289, 3.435, 14.04], [13.924, 9.552, 8.276], [14.265, 6.985, 12.662], [3.285, 6.041, 1.785], [7.874, 6.689, 2.766], [2.277, 2.28, 13.786], [9.36, 11.53, 5.153], [2.984, 9.107, 4.183], [6.62, 7.699, 13.016], [6.163, 11.827, 3.336], [2.587, 13.09, 10.707], [14.012, 5.29, 1.873], [1.684, 1.173, 7.881], [7.043, 11.405, 5.466], [12.738, 5.503, 9.755], [11.141, 10.119, 0.89], [4.368, 5.808, 9.541], [12.397, 13.799, 6.951], [3.929, 9.359, 10.547], [8.674, 4.166, 5.193], [9.764, 0.81, 4.65], [0.886, 1.428, 2.662], [1.198, 5.937, 7.527], [9.201, 14.024, 9.427], [2.138, 5.255, 9.654], [14.039, 9.688, 4.543], [4.069, 10.018, 0.02], [1.434, 12.14, 1.692], [8.912, 13.736, 1.378], [12.012, 2.052, 9.537], [3.402, 13.472, 12.901], [7.068, 4.419, 11.144], [4.255, 2.125, 10.826], [6.36, 8.459, 2.809], [13.908, 4.549, 7.927], [10.043, 12.112, 12.662], [6.788, 2.969, 7.654], [5.068, 14.036, 8.017], [10.429, 4.509, 3.639], [10.301, 5.538, 0.199], [8.406, 8.242, 11.585], [6.308, 1.182, 4.648], [12.948, 12.921, 10.485], [4.517, 3.986, 1.79], [8.844, 9.685, 0.677], [13.348, 2.669, 4.955], [14.11, 14.46, 13.665], [2.75, 8.935, 6.49], [9.054, 3.46, 10.421], [11.908, 7.969, 1.542], [9.983, 9.503, 4.175], [0.503, 10.921, 12.781], [10.012, 7.887, 5.911], [13.334, 3.299, 13.03], [10.787, 1.136, 12.841], [8.265, 2.742, 1.154], [12.139, 4.668, 5.237], [10.956, 6.727, 8.87], [13.513, 7.344, 4.923], [6.308, 7.086, 6.424], [10.182, 10.564, 8.877], [12.585, 13.167, 2.693], [2.08, 7.467, 12.441], [10.63, 2.686, 7.715], [12.798, 10.38, 6.334], [3.004, 13.621, 4.842], [3.947, 10.783, 7.452], [3.117, 2.735, 6.894], [11.745, 5.063, 12.866], [4.811, 5.721, 5.236]]}}, "run_times": ["melt and quench on a learned NEP in LAMMPS, and an anneal on PET-MAD-S 1.6, 6 runs (100 atoms): 1,062 to 1,109 s each on 4 vCPUs (AMD EPYC).", "r²SCAN+rVV10 relaxation in VASP, 6 runs (100 atoms): 671 to 1,289 s each on 16 vCPUs (AMD EPYC, Intel Xeon).", "r²SCAN response to a field in VASP, 4 runs (100 atoms): 1,741 to 2,707 s each on 16 vCPUs (AMD EPYC).", "r²SCAN+rVV10 force constants in VASP, 4 runs (100 atoms): 553 to 916 s each on 16 vCPUs (AMD EPYC, Intel Xeon).", "r²SCAN+rVV10 elastic constants in VASP, 6 runs (100 atoms): 921 to 1,697 s each on 16 vCPUs (AMD EPYC, Intel Xeon).", "HSE06 levels in VASP, 4 runs (100 atoms): 236 to 275 s each on 16 vCPUs (AMD EPYC, Intel Xeon).", "r²SCAN optical spectrum in VASP, 4 runs (100 atoms): 557 to 936 s each on 16 vCPUs (AMD EPYC)."]}